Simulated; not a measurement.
{"formula": "Mn4FeAl5", "space_group": "P4/mmm", "property": "relaxed structure and formation energy", "method": {"name": "r²SCAN", "program": "dft", "known_error": "On magnetic metals in our tests, it missed measured formation enthalpies by 0.08 eV per atom and volumes by 2% on average. Its competing phases and elements may have used one too. Put on one zero, their energies agreed within 0.13 meV per atom in nine of ten, but about one magnetic run in fifty ended in another state."}, "notes": ["A learned potential took the relaxation's first steps, and DFT finished it. No distortion of lower symmetry was looked for, except any that an order of spins or orbitals brings, so the crystal may be unstable against one.", "The hull is built from a list of measured and predicted phases of these elements, in the same method. Most of those were relaxed by a learned potential and then loosely by DFT, which in a few left the potential's cell as it was.", "In our tests the cohesive energies of 22 transition metals missed by 0.4 eV per atom on average, and a compound carries its elements' errors in proportion.", "The states at the Fermi level are averaged over about 0.1 eV.", "A label such as Mn1 counts that element's sites, in the structure's order.", "The formation energy is relative to antiferromagnetic δ-Mn (lower in r²SCAN than its usual form), ferromagnetic bcc Fe and fcc Al.", "Our list of phases has no other structure of this formula, so none was compared.", "r²SCAN puts the magnetic metals Cr, Fe and Co too low in energy beside many of their compounds, so one that has been made can seem unstable, most of all where that element is among its competing phases. In our tests, the formation energies of CoSb, Co₂P, Zr₂Co, HfCo₂, FeGe, FeSi and Cr₃Si lay about 0.1 to 0.2 eV per atom above measured ones, but those of Pt's alloys with Cr or Fe (CrPt₃, FePt, FePt₃ and Fe₃Pt) lay about as far below.", "r²SCAN can give a metal moments that are too large, or that the real one lacks, and can choose the wrong order.", "r²SCAN's large moments on Mn made several metals' volumes over 5% too large in our tests."], "structure": {"cell": {"a": 2.76, "c": 17.943}, "sites": [["Mn", "2g", 0, 0, 0.1975], ["Mn", "2g", 0, 0, 0.3994], ["Fe", "1a", 0, 0, 0], ["Al", "1d", 0.5, 0.5, 0.5], ["Al", "2h", 0.5, 0.5, 0.0974], ["Al", "2h", 0.5, 0.5, 0.2985]], "relaxed_in": "r²SCAN", "before_relaxation": {"source": "a calculated one from the Alexandria database", "space_group": "P4/mmm", "cell": {"a": 2.83, "c": 16.046}, "sites": [["Mn", "2g", 0, 0, 0.1902], ["Mn", "2g", 0, 0, 0.3953], ["Fe", "1a", 0, 0, 0], ["Al", "1d", 0.5, 0.5, 0.5], ["Al", "2h", 0.5, 0.5, 0.0869], ["Al", "2h", 0.5, 0.5, 0.292]]}}, "values": {"formation_energy_eV_per_atom": -0.299, "energy_above_hull_meV_per_atom": 12, "cohesive_energy_eV_per_atom": 3.85, "band_gap_eV": 0.0, "states_at_fermi_level_per_eV_per_atom": 0.46, "unenhanced_sommerfeld_coefficient_mJ_per_K2_per_mol_of_atoms": 1.09, "density_g_per_cm3": 4.99, "volume_Å3_per_atom": 13.67, "magnetic_order": "antiferromagnetic", "kind_of_order_is_decided_in_this_method": true, "net_moment_μB_per_formula_unit": 0.0, "dimensions_of_bonding": 3, "is_polar": false, "nearest_neighbours_Å": {"Fe–Al": 2.62, "Mn–Al": 2.65}, "neighbours": {"Mn1": "8 Al (4 at 2.65 and 4 at 2.66 Å) and 4 Mn at 2.76 Å [cuboctahedron]", "Mn2": "8 Al at 2.66 Å and 4 Mn at 2.76 Å [cuboctahedron]", "Fe": "8 Al at 2.62 Å and 4 Fe at 2.76 Å [cuboctahedron]", "Al1": "8 Mn at 2.66 Å and 4 Al at 2.76 Å [cuboctahedron]", "Al2": "4 Fe at 2.62 Å, 4 Mn at 2.65 Å and 4 Al at 2.76 Å [cuboctahedron]", "Al3": "8 Mn at 2.66 Å and 4 Al at 2.76 Å [cuboctahedron]"}, "shortest_distances_of_other_pairs_Å": {"Mn–Fe": 3.54}, "lowest_mixture_of_other_formulas": [{"formula": "MnAl", "space_group": "P4/mmm", "share_of_atoms": 0.6, "formation_energy_eV_per_atom": -0.324, "structure_is_from": "the Materials Project"}, {"formula": "MnFeAl2", "space_group": "I4/mmm", "share_of_atoms": 0.4, "formation_energy_eV_per_atom": -0.291, "structure_is_from": "our own calculations"}], "energy_above_that_mixture_meV_per_atom": 12}, "run_times": {"relaxation_and_ground_state": ["The learned potential PET-OMat, first guess at the structure, which DFT may not use (10 atoms): 7 s on 4 vCPUs (Intel Xeon).", "r²SCAN single point, 43 runs: from 6 s (10 atoms, 72 k-points, spin-polarised) to 1.7 min (10 atoms, 676 k-points, spin-polarised) on 4 vCPUs, summing to 14 min.", "r²SCAN single point, 19 runs (spin-polarised): from 7 s (20 atoms, 121 k-points, light settings) to 18 s (10 atoms, 676 k-points) on 16 vCPUs (AMD EPYC), summing to 3.6 min.", "r²SCAN relaxation (10 atoms, 392 k-points, spin-polarised, 6 steps): 27 s on 4 vCPUs (AMD EPYC 9R45).", "r²SCAN relaxation, 8 runs (spin-polarised): from 11 s (20 atoms, 243 k-points, 2 steps) to 49 s (20 atoms, 200 k-points, 9 steps) on 16 vCPUs (AMD EPYC), summing to 3.5 min.", "r²SCAN single point, 5 runs (20 atoms, spin-polarised, light settings): from 65 s (128 k-points) to 2.3 min (121 k-points) on 4 vCPUs, summing to 7.2 min.", "r²SCAN single point with band energies (20 atoms, 338 k-points, bands at 134 k-points, spin-polarised): 40 s on 16 vCPUs (AMD EPYC).", "Together these used 3.6 vCPU-hours."]}}